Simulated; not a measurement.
{"formula": "LiMnSnS4", "space_group": "Imma", "property": "Mössbauer parameters", "of": {"nucleus": "119Sn"}, "method": {"name": "r²SCAN", "program": "dft", "known_error": "In our tests its isomer shifts missed 27 measured ones by 0.12 mm/s on average, and its splittings were typically a quarter off, and too large for tin(II)."}, "notes": ["The parameters are for atoms at rest. Velocities are for the γ ray of 23.87 keV. The splitting has the sign of eQVzz, for the excited level's tabulated quadrupole moment Q of −132 mb (Stone, IAEA, INDC(NDS)-0833, 2021).", "The hyperfine field rests on the calculated magnetic order, leaves out its orbital and dipolar parts, and isn't given as a value. At Sb in Pd₂MnSb it was 15% too large (Phys. Rev. C 13, OSTI 7362589).", "The isomer shift is against CaSnO₃ or SnO₂, from the density at the nucleus by a straight line that is fitted to the measured shifts of 27 sites. How well it ranks similar crystals hasn't been tested.", "Spin–orbit coupling is left out, which can move the gradients at and beside Sn. In our tests it moved some heavy elements' by next to nothing, and Bi's in Bi₂Se₃ by over half.", "The gradients are those of the magnetic state, whose order, uneven filling of the orbitals or slight distortion can give a site a gradient or an asymmetry that the structure's symmetry forbids.", "The remaining notes are on the crystal's structure and ground state.", "r²SCAN can choose the wrong magnetic order, or give one to a crystal that really has none."], "caution": "The crystal's structure or ground state is in some doubt; see the notes after the results.", "values": {"sites": {"Sn": {"isomer_shift_mm_per_s": 1.09, "quadrupole_splitting_mm_per_s": -0.61, "Vzz_1e21_V_per_m2": 7.29, "asymmetry": 0.26, "Vzz_axis": "along c (towards a neighbouring S)", "contact_hyperfine_field_T": null}}}, "structure": {"cell": {"a": 7.074, "b": 7.334, "c": 10.892}, "sites": [["Li", "4e", 0, 0.25, 0.6418], ["Mn", "4c", 0.25, 0.25, 0.25], ["Sn", "4a", 0, 0, 0], ["S", "8h", 0, 0.0303, 0.2391], ["S", "8i", 0.2529, 0.25, 0.4954]], "relaxed_in": "r²SCAN", "starting_structure": "a calculated one from the Alexandria database"}, "ground_state": {"method": "r²SCAN", "program": "dft", "energy_above_hull_meV_per_atom": 4, "magnetic_order": "antiferromagnetic"}, "notes_on_the_results": {"notes": ["At Sn the calculation gives a contact hyperfine field of zero.", "By Löwdin's projections, Sn's valence shell holds 1.16 s and 1.98 p electrons, of which the p orbital along the axis of Vzz holds 0.65 electrons, and the two across it 0.66 each on average. These counts move charge from anions to cations, so they compare only between sites with like neighbours, and to about 0.03 electron. In our tests an imbalance of under 0.2 electron followed the gradient poorly. In a few test crystals an s electron was worth about +3.6 mm/s of shift, and a p electron −0.4.", "The remaining notes are on the crystal's structure and ground state.", "Calculated moments can open a gap as narrow as this crystal's in one that is really a metal, as r²SCAN's do in TaSe₂, though a real gap may also be wider."]}, "run_times": {"this_property": ["r²SCAN single point with electric field gradients (14 atoms, 144 k-points, spin-polarised): 13 s on 16 vCPUs (AMD EPYC).", "r²SCAN single point (14 atoms, 144 k-points, spin-polarised): 31 s on 16 vCPUs (Intel Xeon).", "Together these used 12 vCPU-minutes."]}}